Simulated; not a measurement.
{"formula": "C15H11IO4", "space_group": "P-1", "property": "electric field gradients and quadrupole couplings", "method": {"name": "r²SCAN+rVV10", "program": "dft", "known_error": "In our tests on 74 crystals, 83 quadrupole couplings of various elements lay typically 10% from the measured ones, and within 25% four times in five, though small ones can be far off."}, "notes": ["The gradients are for atoms at rest. Vzz is the tensor's principal value of largest size. A coupling is the size of eQVzz/h, for the isotope's tabulated quadrupole moment Q (Stone, IAEA, INDC(NDS)-0833, 2021). A site's number counts its element's sites in the structure's order.", "Spin–orbit coupling is left out, which can move the gradients at and beside I. In our tests it moved some heavy elements' by next to nothing, and Bi's in Bi₂Se₃ by over half.", "Our tests had no ²H. Where water or a CH₃, NH₃ or NH₄ group turns, a measured coupling is an average, and can be far smaller.", "The remaining notes are on the crystal's structure and ground state.", "In a crystal of molecules, the gap in r²SCAN+rVV10 was typically 35 to 45% narrower than by G₀W₀ in our tests."], "caution": "Some of these results are doubtful; see the notes after them.", "values": {"sites": {"C1": {"Vzz_1e21_V_per_m2": -3.35, "asymmetry": 0.1}, "C2": {"Vzz_1e21_V_per_m2": 2.16, "asymmetry": 0.47}, "C3": {"Vzz_1e21_V_per_m2": 3.27, "asymmetry": 0.15}, "C4": {"Vzz_1e21_V_per_m2": 3.28, "asymmetry": 0.88}, "C5": {"Vzz_1e21_V_per_m2": 3.23, "asymmetry": 0.29}, "C6": {"Vzz_1e21_V_per_m2": 3.0, "asymmetry": 0.12}, "C7": {"Vzz_1e21_V_per_m2": -3.56, "asymmetry": 0.74}, "C8": {"Vzz_1e21_V_per_m2": 1.9, "asymmetry": 0.27}, "C9": {"Vzz_1e21_V_per_m2": 1.53, "asymmetry": 0.72}, "C10": {"Vzz_1e21_V_per_m2": 3.39, "asymmetry": 0.08}, "C11": {"Vzz_1e21_V_per_m2": 3.14, "asymmetry": 0.15}, "C12": {"Vzz_1e21_V_per_m2": 2.72, "asymmetry": 0.29}, "C13": {"Vzz_1e21_V_per_m2": -3.0, "asymmetry": 0.22}, "C14": {"Vzz_1e21_V_per_m2": 5.06, "asymmetry": 0.1}, "C15": {"Vzz_1e21_V_per_m2": 4.83, "asymmetry": 0.14}, "H1": {"Vzz_1e21_V_per_m2": 2.87, "asymmetry": 0.05, "isotope": "2H", "quadrupole_coupling_size_MHz": 0.198, "highest_NQR_line_MHz": 0.151}, "H2": {"Vzz_1e21_V_per_m2": 2.82, "asymmetry": 0.09, "isotope": "2H", "quadrupole_coupling_size_MHz": 0.195, "highest_NQR_line_MHz": 0.151}, "H3": {"Vzz_1e21_V_per_m2": 2.87, "asymmetry": 0.06, "isotope": "2H", "quadrupole_coupling_size_MHz": 0.199, "highest_NQR_line_MHz": 0.152}, "H4": {"Vzz_1e21_V_per_m2": 2.9, "asymmetry": 0.07, "isotope": "2H", "quadrupole_coupling_size_MHz": 0.2, "highest_NQR_line_MHz": 0.153}, "H5": {"Vzz_1e21_V_per_m2": 2.87, "asymmetry": 0.06, "isotope": "2H", "quadrupole_coupling_size_MHz": 0.198, "highest_NQR_line_MHz": 0.151}, "H6": {"Vzz_1e21_V_per_m2": 2.66, "asymmetry": 0.09, "isotope": "2H", "quadrupole_coupling_size_MHz": 0.184, "highest_NQR_line_MHz": 0.142}, "H7": {"Vzz_1e21_V_per_m2": 2.89, "asymmetry": 0.07, "isotope": "2H", "quadrupole_coupling_size_MHz": 0.2, "highest_NQR_line_MHz": 0.153}, "H8": {"Vzz_1e21_V_per_m2": 2.38, "asymmetry": 0.05, "isotope": "2H", "quadrupole_coupling_size_MHz": 0.165, "highest_NQR_line_MHz": 0.126}, "H9": {"Vzz_1e21_V_per_m2": 2.75, "asymmetry": 0.03, "isotope": "2H", "quadrupole_coupling_size_MHz": 0.19, "highest_NQR_line_MHz": 0.144}, "H10": {"Vzz_1e21_V_per_m2": 2.71, "asymmetry": 0.09, "isotope": "2H", "quadrupole_coupling_size_MHz": 0.188, "highest_NQR_line_MHz": 0.145}, "H11": {"Vzz_1e21_V_per_m2": 2.79, "asymmetry": 0.09, "isotope": "2H", "quadrupole_coupling_size_MHz": 0.192, "highest_NQR_line_MHz": 0.149}, "O1": {"Vzz_1e21_V_per_m2": 16.5, "asymmetry": 0.52, "isotope": "17O", "quadrupole_coupling_size_MHz": 10.2, "highest_NQR_line_MHz": 2.93}, "O2": {"Vzz_1e21_V_per_m2": 16.7, "asymmetry": 0.57, "isotope": "17O", "quadrupole_coupling_size_MHz": 10.4, "highest_NQR_line_MHz": 2.94}, "O3": {"Vzz_1e21_V_per_m2": -14.7, "asymmetry": 0.03, "isotope": "17O", "quadrupole_coupling_size_MHz": 9.1, "highest_NQR_line_MHz": 2.73}, "O4": {"Vzz_1e21_V_per_m2": -17.2, "asymmetry": 0.28, "isotope": "17O", "quadrupole_coupling_size_MHz": 10.7, "highest_NQR_line_MHz": 3.15}, "I": {"Vzz_1e21_V_per_m2": 114, "asymmetry": 0.14, "Vzz_axis": "towards a neighbouring C", "isotope": "127I", "quadrupole_coupling_size_MHz": 1891, "highest_NQR_line_MHz": 565}}}, "structure": {"cell": {"a": 7.22, "b": 8.001, "c": 11.819, "alpha": 76.65, "beta": 85.29, "gamma": 83.7}, "sites": [["C", "2i", 0.0357, 0.2742, 0.4703], ["C", "2i", 0.0579, 0.2443, 0.59], ["C", "2i", 0.0695, 0.8474, 0.333], ["C", "2i", 0.1165, 0.7896, 0.5682], ["C", "2i", 0.1871, 0.753, 0.9093], ["C", "2i", 0.1837, 0.7492, 0.0269], ["C", "2i", 0.2199, 0.6136, 0.7416], ["C", "2i", 0.219, 0.9115, 0.3719], ["C", "2i", 0.2245, 0.6013, 0.8679], ["C", "2i", 0.2166, 0.5928, 0.106], ["C", "2i", 0.2416, 0.8813, 0.492], ["C", "2i", 0.2576, 0.4413, 0.0671], ["C", "2i", 0.2628, 0.445, 0.9485], ["C", "2i", 0.3148, 0.4117, 0.423], ["C", "2i", 0.3446, 1.0124, 0.287], ["H", "2i", 0.0508, 0.8721, 0.2402], ["H", "2i", 0.1724, 0.2925, 0.6224], ["H", "2i", 0.162, 0.8737, 0.8465], ["H", "2i", 0.1557, 0.8687, 0.0561], ["H", "2i", 0.21, 0.5875, 0.1987], ["H", "2i", 0.2785, 0.5028, 0.479], ["H", "2i", 0.2856, 0.3205, 0.1294], ["H", "2i", 0.3094, 0.0276, 0.195], ["H", "2i", 0.3545, 0.9307, 0.5258], ["H", "2i", 0.4008, 0.2995, 0.4687], ["H", "2i", 0.3905, 0.4721, 0.3437], ["O", "2i", 0.1301, 0.766, 0.6875], ["O", "2i", 0.15, 0.3582, 0.387], ["O", "2i", 0.2851, 0.5058, 0.6892], ["O", "2i", 0.4777, 0.0786, 0.3092], ["I", "2i", 0.3253, 0.2042, 0.9039]], "relaxed_in": "r²SCAN+rVV10", "starting_structure": "a measured one from the Crystallography Open Database"}, "ground_state": {"method": "r²SCAN+rVV10", "program": "dft", "energy_above_hull_meV_per_atom": 268, "magnetic_order": "none"}, "notes_on_the_results": {"notes": ["By Löwdin's projections, I's p orbital along the axis of Vzz holds 1.09 electrons, and the two across it 1.93 each on average. These counts move charge from anions to cations, so they compare only between sites with like neighbours, and to about 0.03 electron. In our tests such counts followed large changes of a gradient, but not always those of about 10%.", "Where the asymmetry is near 1, Vzz's sign and axis say little.", "The remaining notes are on the crystal's structure and ground state.", "Its volume ends 6% smaller than in the measured structure from which it began. The calculation leaves out thermal and zero-point expansion."]}, "run_times": {"this_property": ["r²SCAN+rVV10 single point with electric field gradients (62 atoms, 60 k-points): 24 s on 16 vCPUs (AMD EPYC).", "r²SCAN+rVV10 single point (62 atoms, 60 k-points): 47 s on 16 vCPUs (AMD EPYC).", "Together these used 19 vCPU-minutes."]}}